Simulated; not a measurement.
{"formula": "CdZnTe2", "space_group": "I-42d", "property": "point defect", "of": {"defect": "Mn on Zn's site"}, "method": {"name": "HSE06 supercell at one k-point, with the atoms held where r²SCAN+rVV10 left them after a search in PBEsol, and corrected for its size", "program": "VASP 6.6.1, with our DFT code for the band gap and the permittivities, and pydefect 0.10.1 for the correction", "known_error": "Twelve levels of V to Ni in five semiconductors, none an oxide or halide, lay 0.2 eV too near the valence band on average and up to 0.75."}, "notes": ["Charges from +3 to −3 were calculated, in a supercell of 48 atoms whose images lie 11.8 Å apart. There, at one mean-value k-point, away from Γ, VASP relaxed 31 defect structures with PBEsol, and then, with r²SCAN+rVV10, the best at each charge that the defect held. A relaxation stops, often at its first step in the second functional, once it is predicted to gain under 4 meV more in the first or 8 meV in the second, and that gain is counted. One that runs out of steps may have up to 50 meV left. The size correction (after Kumagai and Oba) uses a static permittivity of 10.4 to 10.6 by axis.", "Where Mn has a partly filled d or f shell, its levels are less sure, since its structures and spins are r²SCAN's, and a hybrid too can misplace such a shell.", "Only the nearest neighbours are listed, so longer bonds may be left out.", "The remaining notes are on the crystal's structure and ground state.", "Only estimates put some other structures of this formula higher, so one may still be lower. They rest partly on a stored DFT result in VASP's r²SCAN+rVV10, shifted by a fit to the scale of our DFT code's r²SCAN+rVV10, and partly on a structure that a learned potential relaxed, and DFT didn't.", "The gap in r²SCAN+rVV10 is typically 20 to 30% too narrow, by our tests.", "With spin–orbit coupling a gap in r²SCAN+rVV10 is usually too narrow, so it needn't be nearer the real one than the gap without."], "values": {"host_band_gap_eV": 1.88, "stable_charges": [0], "transition_levels": []}, "structure": {"cell": {"a": 6.321, "c": 12.476}, "sites": [["Cd", "4a", 0, 0, 0], ["Zn", "4b", 0, 0, 0.5], ["Te", "8d", 0.2745, 0.25, 0.125]], "relaxed_in": "r²SCAN+rVV10", "starting_structure": "a calculated one from the Materials Project"}, "ground_state": {"method": "r²SCAN+rVV10", "program": "our DFT code", "energy_above_hull_meV_per_atom": 4, "magnetic_order": "none"}, "notes_on_the_results": {"notes": ["VASP then ran HSE06 on two of the defect's structures and on the perfect cell, with the atoms held. Those are the states that were stable in r²SCAN or might become so, and the hybrid hasn't tested any other charge. The valence-band top is the perfect cell's highest level, moved by r²SCAN's step from its k-point to the true top, and the gap of 1.9 eV is HSE06's by our DFT code. These values leave out spin–orbit coupling, which narrows the ground state's gap by 0.26 eV.", "The defect is neutral at every Fermi level, with no level found in the gap. No positive state was found to be stable in the gap. No negative state was found to be stable in the gap.", "Counting from the valence-band top, the study from r²SCAN+rVV10's energies, in the same gap, has no level in the gap.", "At a charge of 0, with five unpaired electrons and 98% of the atoms' spin on one Mn, it has 4 Te at 2.71 Å, where Zn had 4 Te at 2.64 Å.", "In HSE06 some of the charge is in a band at a charge of +1, so that state is left out."]}, "run_times": {"this_property": ["Our DFT code, r²SCAN single point, 2 runs (8 atoms): 7 s (36 k-points) and 10 s (147 k-points) on 4 vCPUs (AMD EPYC).", "Our DFT code, r²SCAN single point with band energies, 3 runs (8 atoms): from 8 s (36 k-points, bands at 3 k-points) to 14 s (36 k-points, bands at 39 k-points) on 4 vCPUs, summing to 34 s.", "Our DFT code, HSE06 single point (8 atoms, 75 k-points): 38 s on 16 vCPUs (AMD EPYC).", "Our DFT code, r²SCAN DFPT Γ-point phonons, permittivity and Born charges with their ground state (8 atoms, 5×5×5 k-mesh, 7×7×7 k-mesh for the density and further k-points of its own for the field's response): 1.8 min on 16 vCPUs (AMD EPYC).", "pydefect, finite-size charge corrections, 34 runs: 1 to 3 s each on 4 vCPUs, summing to 61 s.", "Its runs, timed or not, include those on the perfect crystal, and the semilocal search for the defect's structures."]}}